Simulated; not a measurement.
{"formula": "BaCd2SbP", "space_group": "P3m1", "property": "Bader charges", "method": {"name": "r²SCAN+rVV10, with Bader's analysis of the density", "program": "our DFT code", "known_error": "In our tests on over 100 crystals, our DFT code's and VASP's mean charges of an element differed by 0.01 e in the median, and by about 0.3 e at most, in perchlorates, where our DFT code's match a calculation with all the electrons."}, "notes": ["Sites are numbered by element in the order of the structure's list, and are given only where an element's atoms differ by 0.05 e or more.", "A Bader charge is not an oxidation state: in a salt it's usually smaller, and in an alloy it also counts how the atoms share the space.", "Our own script averages the atoms' charges, and gives any maximum of the density on a bond between two like atoms of a non-metal or metalloid to those atoms.", "Electrons between the atoms, as in an electride, count as an atom's unless the density has a maximum there.", "The values leave out spin–orbit coupling."], "caution": "The crystal's structure or ground state is in some doubt; see the notes after the results.", "structure": {"cell": {"a": 4.601, "c": 7.83}, "sites": [["Ba", "1a", 0, 0, 0], ["Cd", "1b", "1/3", "2/3", 0.3403], ["Cd", "1c", "2/3", "1/3", 0.5935], ["Sb", "1b", "1/3", "2/3", 0.7167], ["P", "1c", "2/3", "1/3", 0.2437]], "relaxed_in": "r²SCAN+rVV10", "starting_structure": "a calculated one from the Open Quantum Materials Database"}, "values": {"mean_charges_e": {"Ba": 1.33, "Cd": 0.44, "Sb": -0.97, "P": -1.23}, "charges_of_unlike_sites_e": {"Cd1": 0.51, "Cd2": 0.37}, "mean_basin_volumes_Å3": {"Ba": 27.8, "Cd": 23.1, "Sb": 38.5, "P": 31.1}}, "ground_state": {"method": "r²SCAN+rVV10", "program": "our DFT code", "energy_above_hull_meV_per_atom": 35, "magnetic_order": "none"}, "notes_on_the_results": {"notes": ["The remaining notes are on the crystal's structure and ground state.", "The ground state's bands, in r²SCAN+rVV10, touch or overlap only slightly, and that functional can close a real gap."]}, "run_times": {"this_property": ["Our DFT code, r²SCAN+rVV10 single point with Bader charges (5 atoms, 847 k-points): 16 s on 4 vCPUs (AMD EPYC)."]}}